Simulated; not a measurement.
{"formula": "FrGdCdSe3", "space_group": "Cmcm", "property": "electric field gradients and quadrupole couplings", "method": {"name": "r²SCAN+rVV10", "program": "dft", "known_error": "In our tests on 74 crystals, none a known magnet or with a U, 83 quadrupole couplings lay typically 10% from the measured ones, but small ones can be far off, and in four salts with nearly degenerate d orbitals Fe's Mössbauer splittings were mostly 1.6 to 3 times too large."}, "notes": ["The gradients are for atoms at rest. Vzz is the tensor's principal value of largest size. A coupling is the size of eQVzz/h, for the isotope's tabulated quadrupole moment Q (Stone, IAEA, INDC(NDS)-0833, 2021). A site's number counts its element's sites in the structure's order.", "Spin–orbit coupling is left out, which can move the gradients at and beside Gd. In our tests it moved some heavy elements' by next to nothing, and Bi's in Bi₂Se₃ by over half.", "The gradient at Gd is less sure than the known error says: in our tests on three metals, Gd's was 0.4 to 1.6 times the measured one.", "We haven't compared a gradient at Fr with measurement, so the known error doesn't cover it.", "The gradients are those of the magnetic state, whose order, uneven filling of the orbitals or slight distortion can give a site a gradient or an asymmetry that the structure's symmetry forbids. Where it makes a site's atoms differ, the largest is given. An NQR line leaves out the hyperfine field of that order, which would split it.", "The remaining notes are on the crystal's structure and ground state.", "Nearly all the compounds of Fr from which the hull is built are copies of like elements' compounds, so a missing competing phase is likelier than usual.", "The gap in r²SCAN+rVV10 is typically 20 to 30% too narrow, by our tests.", "With spin–orbit coupling a gap in r²SCAN+rVV10 is usually too narrow, so it needn't be nearer the real one than the gap without.", "r²SCAN+rVV10 can choose the wrong magnetic order, or give one to a crystal that really has none."], "caution": "Some of these results are doubtful; see the notes after them.", "values": {"sites": {"Fr": {"Vzz_1e21_V_per_m2": 13.5, "asymmetry": 0.08}, "Gd": {"Vzz_1e21_V_per_m2": 7.15, "asymmetry": 0.5, "Vzz_axis": "along c", "isotope": "155Gd", "quadrupole_coupling_size_MHz": 220, "highest_NQR_line_MHz": 114}, "Cd": {"Vzz_1e21_V_per_m2": -7.25, "asymmetry": 0.02}, "Se1": {"Vzz_1e21_V_per_m2": -9.26, "asymmetry": 0.86}, "Se2": {"Vzz_1e21_V_per_m2": 16.9, "asymmetry": 0.09}}}, "structure": {"cell": {"a": 4.287, "b": 16.117, "c": 11.174}, "sites": [["Fr", "4c", 0, 0.2577, 0.25], ["Gd", "4a", 0, 0, 0], ["Cd", "4c", 0, 0.5425, 0.25], ["Se", "4c", 0, 0.9426, 0.25], ["Se", "8f", 0, 0.3807, 0.5456]], "relaxed_in": "r²SCAN+rVV10", "starting_structure": "a guess, made by putting other elements into another crystal's structure, with its cell estimated from like compounds, by learned potentials and a fit to DFT's volumes"}, "ground_state": {"method": "r²SCAN+rVV10", "program": "dft", "energy_above_hull_meV_per_atom": 0, "magnetic_order": "antiferromagnetic"}, "notes_on_the_results": {"notes": ["Where the asymmetry is near 1, Vzz's sign and axis say little.", "The remaining notes are on the crystal's structure and ground state.", "The ground state's band edges weren't searched for again with spin–orbit coupling, so its gap with that may be too wide."]}, "run_times": {"this_property": ["r²SCAN+rVV10 single point with electric field gradients (24 atoms, 72 k-points, spin-polarised): 5.0 min on 16 vCPUs (Intel Xeon)."]}}